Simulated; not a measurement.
{"formula": "ScRuGe2", "space_group": "Pbam", "property": "electric field gradients and quadrupole couplings", "method": {"name": "r²SCAN", "program": "dft", "known_error": "In our tests on 74 crystals, 83 quadrupole couplings of various elements lay typically 10% from the measured ones, and within 25% four times in five, though small ones can be far off."}, "notes": ["The gradients are for atoms at rest. Vzz is the tensor's principal value of largest size. A coupling is the size of eQVzz/h, for the isotope's tabulated quadrupole moment Q (Stone, IAEA, INDC(NDS)-0833, 2021). A site's number counts its element's sites in the structure's order."], "caution": "Some of these results are doubtful; see the notes after them.", "values": {"sites": {"Sc1": {"Vzz_1e21_V_per_m2": 1.35, "asymmetry": 0.18, "Vzz_axis": "at 90° to its shortest bond (to Ge)", "isotope": "45Sc", "quadrupole_coupling_size_MHz": 7.16, "highest_NQR_line_MHz": 1.53}, "Sc2": {"Vzz_1e21_V_per_m2": 1.42, "asymmetry": 0.43, "Vzz_axis": "at 48° to its shortest bond (to Ge)", "isotope": "45Sc", "quadrupole_coupling_size_MHz": 7.57, "highest_NQR_line_MHz": 1.59}, "Ru1": {"Vzz_1e21_V_per_m2": -6.38, "asymmetry": 0.28, "isotope": "101Ru", "quadrupole_coupling_size_MHz": 71.0, "highest_NQR_line_MHz": 21.0}, "Ru2": {"Vzz_1e21_V_per_m2": -2.79, "asymmetry": 0.19, "isotope": "101Ru", "quadrupole_coupling_size_MHz": 31.0, "highest_NQR_line_MHz": 9.24}, "Ge1": {"Vzz_1e21_V_per_m2": -9.1, "asymmetry": 0.58, "isotope": "73Ge", "quadrupole_coupling_size_MHz": 43.1, "highest_NQR_line_MHz": 6.99}, "Ge2": {"Vzz_1e21_V_per_m2": -6.7, "asymmetry": 0.94, "isotope": "73Ge", "quadrupole_coupling_size_MHz": 31.8, "highest_NQR_line_MHz": 4.89}, "Ge3": {"Vzz_1e21_V_per_m2": -15.7, "asymmetry": 0.85, "isotope": "73Ge", "quadrupole_coupling_size_MHz": 74.2, "highest_NQR_line_MHz": 11.6}, "Ge4": {"Vzz_1e21_V_per_m2": -12.0, "asymmetry": 0.44, "isotope": "73Ge", "quadrupole_coupling_size_MHz": 56.9, "highest_NQR_line_MHz": 9.33}, "Ge5": {"Vzz_1e21_V_per_m2": 6.51, "asymmetry": 0.23, "isotope": "73Ge", "quadrupole_coupling_size_MHz": 30.9, "highest_NQR_line_MHz": 5.12}}}, "structure": {"cell": {"a": 9.319, "b": 10.372, "c": 8.102}, "sites": [["Sc", "4g", 0.1642, 0.1782, 0], ["Sc", "8i", 0.1779, 0.4496, 0.2443], ["Ru", "4e", 0, 0, 0.2466], ["Ru", "8i", 0.0862, 0.7368, 0.25], ["Ge", "4g", 0.0355, 0.6157, 0], ["Ge", "4g", 0.1328, 0.8963, 0], ["Ge", "4h", 0.0296, 0.6173, 0.5], ["Ge", "4h", 0.1264, 0.8998, 0.5], ["Ge", "8i", 0.1621, 0.1792, 0.3449]], "relaxed_in": "r²SCAN", "starting_structure": "a calculated one from the Materials Project"}, "ground_state": {"method": "r²SCAN", "program": "dft", "energy_above_hull_meV_per_atom": 0, "magnetic_order": "none"}, "notes_on_the_results": {"notes": ["At Ru1, Ru2, Ge1, Ge2, Ge3, Ge4 and Ge5, a coarser mesh of k-points may change the gradient by up to a quarter, or by 0.04 × 10²¹ V/m² where it is small.", "Where the asymmetry is near 1, Vzz's sign and axis say little."]}, "run_times": {"this_property": ["r²SCAN single point with electric field gradients, 2 runs (48 atoms): 64 s (72 k-points) and 88 s (144 k-points) on 16 vCPUs (AMD EPYC)."]}}